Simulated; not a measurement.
{"formula": "Ca2MgRuO6", "space_group": "P2_1/c", "property": "electronic permittivity and Born charges", "method": {"name": "HSE06 perturbation theory, with the ions held, on the structure from r²SCAN, in its magnetic order", "program": "dft", "known_error": "In our tests of HSE06 on 15 magnetic insulators, beside four in which it gave no value or didn't finish, the electronic permittivity was typically 6% from the measured one, and no crystal's mean error was much over 10%, except in two compounds of Eu, whose values were 20 and 51% too high, but no tested crystal had a moment on a 4d or 5d metal."}, "notes": ["HSE06, or a U, can also open a gap in a crystal that is really a metal, and an insulator's response then doesn't apply to it.", "The indices and the reflectance, at normal incidence, hold well below the gap and above the vibrations, and the polarisability is by Clausius and Mossotti's relation. A single permittivity is a mean over directions, and the single index and the reflectance follow from the mean electronic permittivity. The principal indices are listed lowest first, and the birefringence is their spread.", "Tensors have x along a and y in the plane of a and b, and a Born tensor is that of the atom at its site's listed position, with a row for each direction of the field. An element's sites are numbered in the structure's order.", "The structure's stability wasn't tested in HSE06.", "The remaining notes are on the crystal's structure and ground state.", "Without a U, r²SCAN can turn an insulating oxide or halide with moments into a metal.", "r²SCAN can give a metal moments that are too large, or that the real one lacks, and can choose the wrong order."], "caution": "Some of these results are doubtful; see the notes after them.", "values": {"electronic_permittivity": 6.48, "refractive_index": 2.55, "principal_refractive_indices": [2.402, 2.604, 2.625], "birefringence": 0.223, "reflectance_below_the_gap": 0.19, "electronic_polarisability_Å3_per_formula_unit": 17.5, "electronic_permittivity_tensor": [[5.94, 0, -0.37], [0, 6.89, 0], [-0.37, 0, 6.62]], "born_charges_e": [{"site": "Ca", "mean": 2.42, "tensor": [[2.42, 0.01, -0.24], [-0.46, 2.42, 0.27], [0.11, 0.27, 2.41]]}, {"site": "Mg", "mean": 3.12, "tensor": [[3.07, -0.31, 0.54], [0.58, 3.2, 0.05], [-0.55, 0.04, 3.1]]}, {"site": "Ru", "mean": 6.97, "tensor": [[6.76, -0.6, -0.18], [-0.28, 7.18, 0.21], [-0.36, -0.58, 6.99]]}, {"site": "O1", "mean": -2.51, "tensor": [[-1.89, 0.04, -0.63], [-0.15, -1.93, -0.03], [-0.69, 0.37, -3.72]]}, {"site": "O2", "mean": -2.46, "tensor": [[-3.24, 0.89, 0.27], [1.06, -2.38, -0.33], [0.61, -0.3, -1.76]]}, {"site": "O3", "mean": -2.49, "tensor": [[-2.19, -0.92, 0.42], [-1.05, -3.3, 0.36], [0.42, 0.26, -1.97]]}]}, "structure": {"cell": {"a": 5.368, "b": 5.527, "c": 9.341, "beta": 125.1}, "sites": [["Ca", "4e", 0.2609, 0.0545, 0.7483], ["Mg", "2a", 0, 0, 0], ["Ru", "2d", 0.5, 0, 0.5], ["O", "4e", 0.1716, 0.0244, 0.2586], ["O", "4e", 0.2563, 0.6962, 0.0446], ["O", "4e", 0.3559, 0.2148, 0.0472]], "relaxed_in": "r²SCAN", "starting_structure": "a calculated one from the Alexandria database"}, "ground_state": {"method": "r²SCAN", "program": "dft", "energy_above_hull_meV_per_atom": 0, "magnetic_order": "ferromagnetic"}, "notes_on_the_results": {"notes": ["The crystal has no gap in r²SCAN, and a separate run found one of 0.78 eV in HSE06.", "Where the gap without exact exchange is narrow or closed, as it is here, HSE06's electronic permittivity can be far off.", "The remaining notes are on the crystal's structure and ground state.", "The ground state leaves out spin–orbit coupling, which is strong on Ru, and can change or remove the moments, and with them the order and any gap."]}, "run_times": {"this_property": ["HSE06 single point (20 atoms, 36 k-points, spin-polarised): 89 s on 16 vCPUs (Intel Xeon).", "HSE06 DFPT permittivity and Born charges with their ground state (20 atoms, 36 k-points, further k-points of its own for the field's response, spin-polarised): 17 min on 32 vCPUs (Intel Xeon).", "Together these used 9.4 vCPU-hours."]}}